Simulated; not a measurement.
{"formula": "TiRhAs", "space_group": "P-62m", "property": "band gap", "method": {"name": "HSE06, without phonons or spin–orbit coupling", "program": "dft", "known_error": "In our tests HSE06 closed several narrow gaps, of up to 0.3 eV, and an optical one of 0.75 eV. A zero can also be false where the real crystal has a lower symmetry."}, "values": {"band_gap_eV": 0.0}, "structure": {"cell": {"a": 6.467, "c": 3.73}, "sites": [["Ti", "3f", 0.4106, 0, 0], ["Rh", "3g", 0.7401, 0, 0.5], ["As", "1a", 0, 0, 0], ["As", "2d", "1/3", "2/3", 0.5]], "relaxed_in": "r²SCAN", "starting_structure": "a calculated one from the Open Quantum Materials Database"}, "ground_state": {"method": "r²SCAN", "program": "dft", "energy_above_hull_meV_per_atom": 99, "band_gap_eV": 0.0, "magnetic_order": "none"}, "notes_on_the_results": {"notes": ["The remaining notes are on the crystal's structure and ground state.", "The crystal lies 99 meV per atom above another structure of this formula, one from OQMD in space group F-43m.", "Another structure of this formula, a measured one (COD 1008991) in space group Pnma, lies 46 meV per atom below the crystal."]}, "run_times": {"this_property": ["HSE06 single point with band energies (9 atoms, 175 k-points, bands at 11 k-points): 86 s on 16 vCPUs (Intel Xeon)."]}}